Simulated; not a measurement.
{"formula": "Zn3In2S6", "space_group": "P3m1", "property": "dielectric response", "method": {"name": "r²SCAN perturbation theory for the field, and r²SCAN+rVV10 finite displacements for the vibrations, at 0 K", "program": "dft", "known_error": "In our tests against measurements, in r²SCAN, electronic permittivities of main-group and closed-shell compounds were typically 4% too high (65 crystals), and static ones under 20 were 4% off (85, mostly measured at room temperature)."}, "notes": ["In our tests on crystals that have gaps under 1.5 eV and no Pb or Bi, the electronic permittivity was up to 40% off.", "The indices and the reflectance, at normal incidence, hold well below the gap and above the vibrations, and the polarisability is by Clausius and Mossotti's relation. A single permittivity is a mean over directions, and the single index and the reflectance follow from the mean electronic permittivity. The principal indices are listed lowest first, and the birefringence is their spread.", "Tensors have x along a and y in the plane of a and b, and a Born tensor is that of the atom at its site's listed position, with a row for each direction of the field. An element's sites are numbered in the structure's order.", "The listed frequencies are harmonic, at Γ and transverse, with each degenerate set given once. Stability away from Γ wasn't calculated.", "The static permittivity is for a cell that keeps its shape, so it leaves out any part from a piezoelectric strain."], "caution": "Some of these results are doubtful; see the notes after them.", "values": {"static_permittivity": 12.5, "electronic_permittivity": 7.3, "ionic_permittivity": 5.21, "refractive_index": 2.7, "principal_refractive_indices": [2.663, 2.663, 2.777], "birefringence": 0.114, "reflectance_below_the_gap": 0.211, "electronic_polarisability_Å3_per_formula_unit": 37.9, "static_permittivity_tensor": [[12.0, 0, 0], [0, 12.0, 0], [0, 0, 13.6]], "electronic_permittivity_tensor": [[7.09, 0, 0], [0, 7.09, 0], [0, 0, 7.71]], "born_charges_e": [{"site": "Zn1", "mean": 2.09, "tensor": [[1.95, 0, 0], [0, 1.95, 0], [0, 0, 2.36]]}, {"site": "Zn2", "mean": 2.13, "tensor": [[2.02, 0, 0], [0, 2.02, 0], [0, 0, 2.35]]}, {"site": "Zn3", "mean": 2.16, "tensor": [[2.0, 0, 0], [0, 2.0, 0], [0, 0, 2.5]]}, {"site": "In1", "mean": 2.78, "tensor": [[2.74, 0, 0], [0, 2.74, 0], [0, 0, 2.85]]}, {"site": "In2", "mean": 3.51, "tensor": [[3.95, 0, 0], [0, 3.95, 0], [0, 0, 2.65]]}, {"site": "S1", "mean": -1.28, "tensor": [[-1.89, 0, 0], [0, -1.89, 0], [0, 0, -0.05]]}, {"site": "S2", "mean": -2.22, "tensor": [[-2.08, 0, 0], [0, -2.08, 0], [0, 0, -2.5]]}, {"site": "S3", "mean": -2.35, "tensor": [[-2.05, 0, 0], [0, -2.05, 0], [0, 0, -2.94]]}, {"site": "S4", "mean": -2.27, "tensor": [[-2.03, 0, 0], [0, -2.03, 0], [0, 0, -2.74]]}, {"site": "S5", "mean": -2.3, "tensor": [[-2.37, 0, 0], [0, -2.37, 0], [0, 0, -2.16]]}, {"site": "S6", "mean": -2.26, "tensor": [[-2.23, 0, 0], [0, -2.23, 0], [0, 0, -2.33]]}], "infrared_active_frequencies_cm-1": [32, 37, 50, 63, 84, 94, 143, 176, 184, 209, 225, 240, 253, 270, 283, 307, 312, 322, 338, 397], "permittivity_that_each_adds": [0.14, 0.04, 0.19, 0.01, 0.1, 0.02, 0.32, 0.58, 0.0, 0.86, 1.02, 0.36, 0.34, 0.11, 0.52, 0.18, 0.22, 0.14, 0.0, 0.06], "other_optical_frequencies_cm-1": [], "highest_polar_longitudinal_frequency_cm-1": 404}, "structure": {"cell": {"a": 3.859, "c": 18.157}, "sites": [["Zn", "1a", 0, 0, 0], ["Zn", "1a", 0, 0, 0.4221], ["Zn", "1b", "1/3", "2/3", 0.5892], ["In", "1b", "1/3", "2/3", 0.1845], ["In", "1c", "2/3", "1/3", 0.7957], ["S", "1a", 0, 0, 0.2401], ["S", "1a", 0, 0, 0.556], ["S", "1a", 0, 0, 0.8764], ["S", "1b", "1/3", "2/3", 0.0461], ["S", "1b", "1/3", "2/3", 0.3847], ["S", "1b", "1/3", "2/3", 0.7232]], "relaxed_in": "r²SCAN+rVV10", "starting_structure": "a calculated one from the Materials Project"}, "ground_state": {"method": "r²SCAN+rVV10", "program": "dft", "energy_above_hull_meV_per_atom": 78, "magnetic_order": "none"}, "notes_on_the_results": {"notes": ["The least direct gap is only 0.32 eV in r²SCAN, whose gaps are usually too narrow, so the electronic permittivity and the figures that follow from it may be too large. In our tests r²SCAN's ε∞ was 7% above measurement in GaAs, but 29% in Cu₂O, whose band edge has d states.", "Of the 5.21 that the ions add to the mean permittivity, 1.02 comes from the vibration at 225 cm⁻¹ (kinetic energy 78% S and 21% In), 0.86 from that at 209 cm⁻¹ (58% S and 39% Zn) and 0.58 from that at 176 cm⁻¹ (91% S). The lowest vibration that adds 0.1 or more is at 32 cm⁻¹ (50% In, 26% S and 24% Zn), and adds 0.14. The polar vibrations' mean frequency, weighted by what each adds and taken over inverse squares, is 121 cm⁻¹.", "The lowest optical vibration's kinetic energy is 50% In, 26% S and 24% Zn, and the highest one's 86% S and 13% Zn.", "The remaining notes are on the crystal's structure and ground state.", "In r²SCAN+rVV10, a gap as narrow as this crystal's is often half the real one, or less."]}, "run_times": {"this_property": ["r²SCAN+rVV10 finite-difference Γ-point phonons with their ground state (11 atoms, 200 k-points): 1.9 min on 16 vCPUs (AMD EPYC).", "r²SCAN DFPT permittivity and Born charges with their ground state (11 atoms, 200 k-points, further k-points of its own for the field's response): 32 s on 16 vCPUs (AMD EPYC).", "Together these used 39 vCPU-minutes."]}}